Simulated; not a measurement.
{"formula": "TlTmSnBr6", "space_group": "P312", "property": "relaxed structure and formation energy", "method": {"name": "r²SCAN+rVV10", "program": "our DFT code"}, "notes": ["A learned potential took the relaxation's first steps, and DFT finished it. No distortion of lower symmetry was looked for, except any that an order of spins or orbitals brings, so the crystal may be unstable against one.", "The values with spin–orbit coupling rest on a further run, with no atom moved. All the others leave it out. In our tests on six compounds, our DFT code and VASP differed by 0.01 eV per atom on average in the coupling's effect on the formation energy.", "The hull is built from a list of measured and predicted phases of these elements, in the same method. Most of those were relaxed by a learned potential and then loosely by DFT, which in a few left the potential's cell as it was.", "Our list of phases has no other structure of this formula, so none was compared.", "Tm is calculated as trivalent, with its 4f electrons held in the core, so their moment and levels are left out. Its PAW file is pslibrary's, regenerated with an added f projector that was set by agreement with VASP.", "Holding 4f in the core leaves false steps in formation energy from one lanthanide to the next. The energy above the hull mostly cancels these steps. A frozen 4f shell overstates the lanthanides' contraction. In our r²SCAN tests against measured cells, insulators' volumes were typically 2% too large with Pr or Nd and 1 to 2% too small with Dy to Tm, against 0.5% too large with Y, La or Lu. Tm's empty 4f level may really lie below the conduction band, and narrow the gap.", "The gap in r²SCAN+rVV10 is usually too narrow, unless a real 4f level lies inside it.", "With spin–orbit coupling a gap in r²SCAN+rVV10 is usually too narrow, so it needn't be nearer the real one than the gap without.", "Its values with spin–orbit coupling are our DFT code's without it, plus the changes that VASP finds in r²SCAN, since our DFT code can't add it with our PAW files that hold 4f electrons in the core."], "values": {"formation_energy_eV_per_atom": -1.413, "energy_above_hull_meV_per_atom": 33, "band_gap_eV": 3.49, "gap_is_direct": false, "least_direct_gap_eV": 3.54, "density_g_per_cm3": 4.98, "volume_Å3_per_atom": 36.01, "magnetic_order_without_4f_moments": "none", "formation_energy_with_spin_orbit_eV_per_atom": -1.389, "band_gap_with_spin_orbit_eV": 3.28, "least_direct_gap_with_spin_orbit_eV": 3.36, "dimensions_of_bonding": 3, "is_polar": false, "nearest_neighbours_Å": {"Tm–Br": 2.76, "Sn–Br": 2.96, "Tl–Br": 3.27}, "neighbours": {"Tl": "6 Br at 3.27 Å [TlBr₆ octahedron, angles 83 to 93°]", "Tm": "6 Br at 2.76 Å [TmBr₆ octahedron, angles 86 to 96°]", "Sn": "6 Br at 2.96 Å [SnBr₆ octahedron, angles 79 to 96°]", "Br": "1 Tm at 2.76 Å, 1 Sn at 2.96 Å and 1 Tl at 3.27 Å"}, "lowest_mixture_of_other_formulas": [{"formula": "TlSn2Br5", "space_group": "I4/mcm", "share_of_atoms": 0.444, "formation_energy_eV_per_atom": -0.884, "structure_is_from": "the Materials Project"}, {"formula": "TmBr3", "space_group": "C2/m", "share_of_atoms": 0.37, "formation_energy_eV_per_atom": -2.126, "structure_is_by_analogy": true}, {"formula": "Tl3TmBr6", "space_group": "P2_1/c", "share_of_atoms": 0.185, "formation_energy_eV_per_atom": -1.43, "structure_is_from": "OQMD"}], "energy_above_that_mixture_meV_per_atom": 33}, "structure": {"cell": {"a": 7.438, "c": 6.764}, "sites": [["Tl", "1a", 0, 0, 0], ["Tm", "1d", "1/3", "2/3", 0.5], ["Sn", "1f", "2/3", "1/3", 0.5], ["Br", "6l", 0.0212, 0.3791, 0.2619]], "relaxed_in": "r²SCAN+rVV10", "before_relaxation": {"source": "a calculated one from the Alexandria database", "space_group": "P312", "cell": {"a": 7.531, "c": 7.165}, "sites": [["Tl", "1a", 0, 0, 0], ["Tm", "1d", "1/3", "2/3", 0.5], ["Sn", "1f", "2/3", "1/3", 0.5], ["Br", "6l", 0.0221, 0.3774, 0.2744]]}}, "notes_on_the_results": {"notes": ["Through its 6 Br, Tl shares corners with 6 Tm and 6 Sn. Through its 6 Br, Tm shares edges with 3 Sn, and corners with 6 Tl. Through its 6 Br, Sn shares edges with 3 Tm, and corners with 6 Tl.", "The formation energy is relative to hcp Tl, hcp Tm (taken without spin, though weak 5d moments would lower that metal by about 25 meV per atom in r²SCAN with 4f frozen), grey Sn and solid Br₂.", "No moments survive from a start with parallel spins.", "The band gap is indirect, from Γ to a point near k = (0.65, −0.32, 0.05). The least direct gap lies at Γ. Here k is in the reciprocal axes of the conventional cell.", "In VASP's r²SCAN, the gap with spin–orbit coupling is 3.33 eV, against 3.54 eV without it. Its band edges weren't searched for again with spin–orbit coupling, so its gap with that may be too wide."], "on_the_method": {"known_error": "On compounds with a large volume per atom in our tests, it missed measured formation enthalpies by 0.06 eV per atom and volumes by 1.7% on average. Its competing phases and elements may have used any of our builds. Put on one zero, their energies agreed within 0.13 meV per atom in nine of ten, but about one magnetic run in fifty ended in another state."}}, "run_times": {"relaxation_and_ground_state": ["The learned potential PET-OMat, first guess at the structure, which DFT may not use (9 atoms): 6 s on 4 vCPUs (Intel Xeon).", "Our DFT code, r²SCAN+rVV10 single point (9 atoms, 36 k-points, spin-polarised): 22 s on 4 vCPUs (Intel Xeon).", "Our DFT code, r²SCAN+rVV10 relaxation (9 atoms, 36 k-points, 6 steps): 26 s on 4 vCPUs (Intel Xeon).", "Our DFT code, r²SCAN+rVV10 relaxation (9 atoms, 150 k-points, 2 steps): 7 s on 16 vCPUs (Intel Xeon).", "Our DFT code, r²SCAN+rVV10 single point with band energies, 4 runs (9 atoms, 36 k-points): from 13 s (bands at 15 k-points) to 23 s (bands at 33 k-points) on 4 vCPUs (Intel Xeon), summing to 68 s."]}}